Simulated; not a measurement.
{"material": "amorphous SiO₂/largely crystalline HfO₂ with an oxide layer of 75% Dy and 25% Tl", "family": "dipole layers between amorphous silica and largely crystalline hafnia", "design": {"dopant": "Tl", "codopant": "Dy", "share": 75}, "added_cations_1e14_per_cm2": {"Dy": 5.44, "Tl": 1.81}, "method": "Learned potentials made this structure. NEP89 quenched the two films, and PET-MAD relaxed them, and then, with every mass set to 25 u, melted the middle of the stack at 5000 K, held it at 3200 K for 4.5 ps, cooled it to 1400 K in 9 ps and then to 100 K, and relaxed it. r²SCAN in our DFT code at 500 eV (PAW, Γ point, dipole correction) then relaxed it for up to 12 steps, towards 0.12 eV/Å. Atoms tagged 0 stayed where the potentials put them, and those tagged 2 moved as one body. The undoped stacks' and crystalline oxides' values were calculated beforehand in our DFT code, with the same PAW files. A threshold shift is the vacuum step of a blank, which is the same stack with a layer of HfO₂, less this stack's. The learned potential is poor for open 4f shells, so it melted Y in place of Dy, and only the DFT relaxation tells the two apart. There Dy is trivalent, with its 4f electrons held in the core, so their levels are left out of the gap.", "check_against_measurements": "This method missed its check: for six elements, differences between mean shifts were 0.32 V off, where 0.25 was allowed and predicting no change gives 0.44. That supports a large change's direction, and not its size. The other quantities are unchecked. Measured with Dy alone, in other stacks: about −0.25 V from a 1 nm cap, of which an unknown share reached the interface (Van Elshocht et al., Journal of Vacuum Science and Technology B 27, 209, 2009). No measured shift was compared for Tl.", "limits": "There is no silicon channel, gate metal or fixed charge, and the layer was put at the interface by hand. The potentials have no explicit long-range electrostatics. PET-MAD's energies favour large dipoles more than r²SCAN's do, so it probably exaggerates differences between layers. The slab's free faces can set its gap. The melt's height is fixed by an assumed volume for each oxide, which the added thickness mostly repeats.", "note": "This is one small glass. Its step scatters from glass to glass by 0.6 to 1.2 V, depending on the layer, so only the mean of many is a prediction. A state's shares are as our DFT code divides it among the atoms, and another division would give other shares.", "caution": "Some of these results are doubtful; see the notes after them.", "zero_of_the_shifts": "The blank only adds HfO₂ to HfO₂, which should shift nothing, yet its vacuum step lies 0.26 ± 0.05 V from that of the stack with no layer, for an unknown cause. So the zero of these shifts is unsure by about that much, and those from the blank were mostly more negative than the measured ones.", "threshold_shift_of_all_cells_V": {"mean": -0.504, "standard_error": 0.078, "cells": 124, "mean_from_the_stack_with_no_layer": -0.222}, "r2SCAN": {"vacuum_step_hafnia_less_silica_eV": 0.118, "slab_gap_eV": 3.611, "highest_filled_state_shares": {"O": 0.95, "Si": 0.0, "Hf": 0.04, "Dy": 0.0, "Tl": 0.0}, "lowest_empty_state_shares": {"O": 0.42, "Si": 0.02, "Hf": 0.02, "Dy": 0.09, "Tl": 0.45}, "threshold_shift_V": -1.711, "largest_force_left_eV_per_angstrom": 0.057, "dopants": {"Dy": {"effective_coordination_number": 5.25, "oxygen_bond_angstrom": 2.255, "share_of_its_oxygens_on_Si": 0.09, "share_of_its_oxygens_on_Hf": 0.87}, "Tl": {"effective_coordination_number": 2.32, "oxygen_bond_angstrom": 2.534, "share_of_its_oxygens_on_Si": 0.67, "share_of_its_oxygens_on_Hf": 0.17}}, "Si_O_Si_bridges": 44, "oxygens_on_one_Si": 8, "O_O_bonds": 0}, "structure_from_the_learned_potentials": {"cell_angstrom": [10.5, 10.5, 29.0], "elements": "O O O Si O O Si O O Si Si Si O O Si Si O Si O Si O Si Si Si O O Si O Si O O O Si Si O O Si O O Si O O Si O O O O O O O O O O Si O Si Si O O Si O O O O O O O O Si O O O O O O O Hf Hf Hf Hf Hf Hf O Hf O Hf O O O O Hf O Hf O O O Hf O O Hf O O O O O O Hf Hf O O O O Hf Hf O O O O O O O O O O Hf O O O O O Hf Hf Hf Hf O Hf O Hf O O O O O Hf O Dy O O Dy O Dy O O Dy Tl O O O O Tl Dy Dy", "tags": "100100001000001110111101111100100010100001000010111100110001100001110101211222212111111212221122221122111111212121212111212221212211222212121221111111111111111111", "positions_angstrom": [[1.016, 0.014, 12.674], [1.394, 6.51, 7.38], [8.62, 4.161, 5.122], [0.883, 6.208, 15.097], [8.257, 10.079, 8.662], [5.277, 7.773, 5.594], [3.845, 8.242, 6.162], [9.301, 0.424, 6.561], [5.269, 8.13, 10.221], [4.896, 7.31, 8.873], [1.675, 0.043, 8.748], [8.517, 4.153, 8.25], [9.757, 8.275, 7.294], [2.667, 0.768, 7.711], [8.306, 10.183, 10.302], [6.973, 2.492, 11.02], [5.712, 0.688, 16.6], [6.628, 7.547, 6.448], [4.096, 6.02, 9.591], [2.419, 0.135, 11.866], [4.066, 2.028, 9.844], [6.354, 7.937, 11.438], [4.367, 3.67, 6.165], [3.319, 5.63, 10.99], [9.802, 9.941, 10.854], [0.601, 7.955, 11.955], [8.164, 5.296, 11.087], [2.343, 7.047, 14.94], [2.022, 5.938, 5.997], [6.277, 7.185, 8.015], [7.456, 9.036, 11.041], [3.202, 4.806, 6.031], [3.911, 0.792, 6.7], [8.727, 9.536, 7.212], [6.487, 2.776, 9.492], [3.847, 7.892, 7.766], [10.364, 9.402, 12.296], [3.892, 2.138, 5.742], [4.679, 3.568, 7.754], [0.535, 7.675, 8.1], [0.061, 2.708, 6.291], [7.792, 3.783, 11.654], [7.195, 4.681, 5.793], [7.486, 8.92, 6.38], [1.434, 8.998, 8.344], [0.747, 5.16, 5.28], [5.757, 8.132, 12.922], [3.81, 9.864, 5.92], [10.454, 7.137, 9.512], [7.826, 1.13, 10.928], [3.583, 4.063, 11.396], [3.068, 1.602, 12.221], [7.202, 4.192, 7.331], [10.064, 4.243, 5.942], [7.058, 6.427, 11.402], [0.363, 6.678, 10.995], [5.148, 2.332, 8.683], [7.341, 6.294, 5.732], [0.371, 0.977, 8.547], [4.085, 2.534, 11.374], [2.175, 0.067, 10.275], [2.702, 7.331, 5.408], [9.688, 4.899, 7.393], [8.979, 2.593, 8.367], [5.714, 4.137, 5.315], [0.889, 4.737, 14.388], [9.646, 5.743, 11.613], [8.285, 5.06, 9.522], [9.943, 1.676, 7.415], [1.676, 5.726, 10.86], [5.21, 1.019, 7.696], [3.705, 6.474, 12.28], [10.07, 0.824, 23.878], [2.533, 1.608, 16.028], [6.501, 2.199, 20.146], [1.321, 3.218, 21.862], [3.073, 4.635, 22.343], [1.321, 1.972, 23.449], [8.326, 7.217, 23.453], [10.199, 5.472, 18.477], [6.573, 4.636, 22.342], [8.179, 3.241, 19.663], [3.152, 4.492, 16.448], [8.396, 8.54, 19.725], [9.9, 1.831, 16.325], [3.849, 8.001, 13.58], [6.865, 7.227, 19.294], [8.332, 8.466, 21.87], [4.392, 6.49, 18.737], [1.322, 5.745, 22.062], [10.074, 9.881, 22.356], [1.324, 8.467, 21.869], [9.708, 0.744, 18.025], [10.151, 7.402, 19.172], [10.077, 8.513, 23.832], [3.072, 8.515, 23.826], [8.322, 1.97, 23.448], [3.07, 3.268, 23.818], [5.037, 6.856, 16.243], [6.491, 6.041, 17.732], [10.071, 3.266, 23.823], [4.821, 0.497, 22.059], [10.046, 9.726, 20.233], [8.201, 9.863, 18.244], [6.532, 9.539, 20.294], [2.213, 8.125, 17.834], [4.92, 8.161, 19.756], [3.212, 6.396, 16.997], [4.824, 5.749, 22.054], [9.863, 4.595, 20.224], [6.57, 3.266, 23.813], [3.088, 4.212, 20.24], [3.07, 9.883, 22.352], [5.839, 9.074, 16.191], [3.077, 6.072, 23.871], [6.672, 4.666, 20.241], [8.324, 0.493, 22.063], [7.468, 7.578, 16.465], [0.889, 3.813, 18.183], [4.132, 2.043, 18.734], [3.072, 0.827, 23.874], [6.196, 3.038, 15.15], [1.32, 0.495, 22.064], [4.819, 3.223, 21.859], [6.572, 9.884, 22.351], [5.604, 4.228, 17.831], [6.574, 6.073, 23.87], [4.055, 9.199, 15.233], [8.328, 3.218, 21.861], [8.325, 5.746, 22.059], [9.014, 8.625, 15.392], [4.95, 3.609, 19.725], [4.82, 1.973, 23.443], [4.825, 7.219, 23.449], [10.073, 6.071, 23.875], [10.074, 4.633, 22.347], [7.864, 1.956, 17.966], [1.324, 7.218, 23.454], [5.618, 2.383, 11.928], [6.575, 8.515, 23.823], [3.163, 9.287, 20.21], [4.823, 8.471, 21.867], [6.57, 0.826, 23.872], [1.31, 8.881, 19.506], [7.434, 9.917, 15.227], [1.626, 2.561, 19.722], [9.888, 1.979, 19.592], [5.124, 9.16, 18.069], [2.078, 10.01, 16.446], [9.342, 9.317, 13.491], [7.584, 1.6, 15.77], [10.064, 7.036, 14.757], [8.356, 4.982, 17.974], [1.166, 3.298, 16.109], [6.014, 5.048, 14.068], [1.271, 0.198, 18.485], [3.306, 9.421, 12.395], [10.369, 9.6, 16.428], [0.893, 5.93, 16.735], [0.552, 3.38, 12.377], [4.472, 2.668, 16.523], [6.125, 0.645, 18.772]]}, "structure_after_r2SCAN": {"cell_angstrom": [10.5, 10.5, 29.0], "elements": "O O O Si O O Si O O Si Si Si O O Si Si O Si O Si O Si Si Si O O Si O Si O O O Si Si O O Si O O Si O O Si O O O O O O O O O O Si O Si Si O O Si O O O O O O O O Si O O O O O O O Hf Hf Hf Hf Hf Hf O Hf O Hf O O O O Hf O Hf O O O Hf O O Hf O O O O O O Hf Hf O O O O Hf Hf O O O O O O O O O O Hf O O O O O Hf Hf Hf Hf O Hf O Hf O O O O O Hf O Dy O O Dy O Dy O O Dy Tl O O O O Tl Dy Dy", "tags": "100100001000001110111101111100100010100001000010111100110001100001110101211222212111111212221122221122111111212121212111212221212211222212121221111111111111111111", "positions_angstrom": [[1.092, -0.029, 12.624], [1.394, 6.51, 7.38], [8.62, 4.161, 5.122], [1.257, 6.185, 14.98], [8.257, 10.079, 8.662], [5.277, 7.773, 5.594], [3.845, 8.242, 6.162], [9.301, 0.424, 6.561], [5.314, 8.117, 10.214], [4.896, 7.31, 8.873], [1.675, 0.043, 8.748], [8.517, 4.153, 8.25], [9.757, 8.275, 7.294], [2.667, 0.768, 7.711], [8.374, 10.16, 10.294], [7.007, 2.446, 11.008], [6.111, 0.666, 16.442], [6.628, 7.547, 6.448], [4.113, 6.002, 9.529], [2.492, 0.165, 11.838], [4.051, 2.071, 9.83], [6.442, 7.901, 11.394], [4.367, 3.67, 6.165], [3.354, 5.638, 10.945], [9.89, 9.908, 10.782], [0.762, 7.922, 11.829], [8.202, 5.26, 11.087], [2.679, 7.053, 14.821], [2.022, 5.938, 5.997], [6.277, 7.185, 8.015], [7.556, 8.969, 10.978], [3.202, 4.806, 6.031], [3.911, 0.792, 6.7], [8.727, 9.536, 7.212], [6.508, 2.726, 9.479], [3.847, 7.892, 7.766], [10.486, 9.335, 12.201], [3.892, 2.138, 5.742], [4.679, 3.568, 7.754], [0.535, 7.675, 8.1], [0.061, 2.708, 6.291], [7.83, 3.741, 11.62], [7.195, 4.681, 5.793], [7.486, 8.92, 6.38], [1.434, 8.998, 8.344], [0.747, 5.16, 5.28], [5.924, 8.135, 12.894], [3.81, 9.864, 5.92], [10.461, 7.08, 9.482], [7.879, 1.092, 10.936], [3.717, 4.114, 11.415], [3.056, 1.67, 12.188], [7.202, 4.192, 7.331], [10.064, 4.243, 5.942], [7.08, 6.373, 11.372], [0.422, 6.616, 10.95], [5.148, 2.332, 8.683], [7.341, 6.294, 5.732], [0.371, 0.977, 8.547], [4.124, 2.562, 11.364], [2.23, 0.07, 10.249], [2.702, 7.331, 5.408], [9.688, 4.899, 7.393], [8.979, 2.593, 8.367], [5.714, 4.137, 5.315], [1.277, 4.73, 14.241], [9.686, 5.726, 11.598], [8.303, 5.056, 9.516], [9.943, 1.676, 7.415], [1.708, 5.632, 10.798], [5.21, 1.019, 7.696], [3.726, 6.612, 12.13], [10.558, 0.783, 23.705], [2.951, 1.606, 15.912], [6.986, 2.161, 19.986], [1.809, 3.176, 21.689], [3.561, 4.593, 22.17], [1.809, 1.931, 23.277], [8.815, 7.175, 23.28], [10.657, 5.428, 18.341], [7.061, 4.594, 22.17], [8.654, 3.187, 19.504], [3.631, 4.493, 16.204], [8.876, 8.505, 19.566], [10.341, 1.845, 16.155], [4.018, 8.057, 13.498], [7.34, 7.196, 19.154], [8.82, 8.425, 21.698], [4.88, 6.453, 18.572], [1.81, 5.704, 21.89], [10.562, 9.84, 22.183], [1.812, 8.425, 21.697], [10.153, 0.716, 17.831], [10.609, 7.354, 19.011], [10.565, 8.472, 23.659], [3.56, 8.474, 23.653], [8.81, 1.928, 23.275], [3.558, 3.226, 23.645], [5.421, 6.875, 16.055], [6.958, 5.984, 17.624], [10.559, 3.224, 23.65], [5.31, 0.455, 21.886], [10.514, 9.688, 20.06], [8.674, 9.805, 18.059], [7.013, 9.505, 20.117], [2.642, 8.073, 17.694], [5.41, 8.125, 19.61], [3.664, 6.37, 16.872], [5.312, 5.708, 21.882], [10.335, 4.543, 20.06], [7.058, 3.225, 23.641], [3.566, 4.177, 20.065], [3.558, 9.842, 22.179], [6.19, 9.04, 16.029], [3.565, 6.031, 23.698], [7.145, 4.64, 20.038], [8.812, 0.452, 21.891], [7.865, 7.514, 16.354], [1.394, 3.782, 18.046], [4.602, 1.984, 18.594], [3.56, 0.785, 23.701], [6.593, 3.009, 14.992], [1.808, 0.453, 21.892], [5.308, 3.181, 21.686], [7.06, 9.842, 22.178], [6.034, 4.185, 17.655], [7.062, 6.031, 23.697], [4.36, 9.222, 15.137], [8.816, 3.176, 21.689], [8.813, 5.704, 21.886], [9.369, 8.581, 15.338], [5.42, 3.56, 19.563], [5.309, 1.931, 23.271], [5.313, 7.178, 23.276], [10.561, 6.03, 23.702], [10.562, 4.591, 22.174], [8.308, 1.897, 17.794], [1.812, 7.176, 23.281], [5.646, 2.316, 11.899], [7.063, 8.473, 23.65], [3.648, 9.253, 20.036], [5.311, 8.43, 21.694], [7.058, 0.785, 23.699], [1.784, 8.858, 19.365], [7.823, 9.887, 15.153], [2.105, 2.487, 19.568], [10.358, 1.943, 19.399], [5.579, 9.118, 17.915], [2.501, 10.011, 16.331], [9.464, 9.15, 13.369], [7.991, 1.581, 15.615], [10.434, 7.007, 14.669], [8.821, 4.94, 17.817], [1.603, 3.289, 15.974], [5.83, 4.965, 14.038], [1.737, 0.173, 18.341], [3.472, 9.536, 12.365], [10.798, 9.605, 16.246], [1.324, 5.858, 16.594], [0.585, 3.39, 12.373], [4.898, 2.614, 16.404], [6.59, 0.603, 18.608]]}, "notes_on_the_results": {"known_limit": "Where our DFT code holds a lanthanide's 4f shell in the core, it uses pslibrary's PAW files with an added f projector. That projector was set by agreement with VASP, so a repeat in VASP isn't wholly independent. "}, "run_times": ["melt and quench of 2 cells with the learned potential PET-MAD, 64 runs (162 atoms): 2,609 to 7,715 s each on 4 vCPUs (AMD EPYC, Intel Xeon).", "r²SCAN relaxation in our DFT code, 124 runs (162 atoms): 99 to 851 s each on 16 vCPUs (AMD EPYC, Intel Xeon).", "HSE06 single point in our DFT code, 4 runs (162 atoms): 441 to 795 s each on 16 vCPUs (AMD EPYC, Intel Xeon)."]}